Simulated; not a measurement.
{"formula": "Nb3Al2N", "space_group": "P4_132", "property": "relaxed structure and formation energy", "method": {"name": "r²SCAN", "program": "dft", "known_error": "On alloys and other crystals with few anions or none in our tests, it missed measured formation enthalpies by 0.05 eV per atom and volumes by 1.5% on average. Its competing phases and elements may have used one too. Put on one zero, their energies agreed within 0.13 meV per atom in nine of ten, but about one magnetic run in fifty ended in another state."}, "notes": ["A learned potential took the relaxation's first steps, and DFT finished it. No distortion of lower symmetry was looked for, except any that an order of spins or orbitals brings, so the crystal may be unstable against one.", "The hull is built from a list of measured and predicted phases of these elements, in the same method. Most of those were relaxed by a learned potential and then loosely by DFT, which in a few left the potential's cell as it was.", "In our tests the cohesive energies of 22 transition metals missed by 0.4 eV per atom on average, and a compound carries its elements' errors in proportion.", "The states at the Fermi level are averaged over about 0.1 eV.", "The formation energy is relative to bcc Nb, fcc Al and N₂ molecules.", "Our list of phases has no other structure of this formula, so none was compared."], "values": {"formation_energy_eV_per_atom": -0.796, "energy_above_hull_meV_per_atom": 0, "cohesive_energy_eV_per_atom": 6.01, "band_gap_eV": 0.0, "states_at_fermi_level_per_eV_per_atom": 0.33, "unenhanced_sommerfeld_coefficient_mJ_per_K2_per_mol_of_atoms": 0.77, "density_g_per_cm3": 6.61, "volume_Å3_per_atom": 14.51, "magnetic_order": "none", "dimensions_of_bonding": 3, "is_polar": false, "nearest_neighbours_Å": {"Nb–N": 2.2, "Al–Al": 2.6}, "neighbours": {"Nb": "2 N at 2.20 Å (157° apart), 6 Al (2 at 2.88, 2 at 2.93 and 2 at 3.00 Å) and 6 Nb (2 at 2.93 and 4 at 2.97 Å)", "Al": "3 Al at 2.60 Å and 9 Nb (3 at 2.88, 3 at 2.93 and 3 at 3.00 Å)", "N": "6 Nb at 2.20 Å"}, "lowest_mixture_of_other_formulas": [{"formula": "Nb2Al", "space_group": "P4_2/mnm", "share_of_atoms": 0.625, "formation_energy_eV_per_atom": -0.349, "structure_is_from": "the Materials Project"}, {"formula": "AlN", "space_group": "P6_3mc", "share_of_atoms": 0.25, "formation_energy_eV_per_atom": -1.631, "structure_is_from": "the Materials Project"}, {"formula": "Nb2N", "space_group": "P-31m", "share_of_atoms": 0.125, "formation_energy_eV_per_atom": -1.052, "structure_is_from": "the Materials Project"}], "energy_above_that_mixture_meV_per_atom": -39}, "measured": ["The measured superconducting critical temperature is 1.3 K (quoted by Karki et al., arXiv:1007.0160, 2010).", "Measured: band gap 0 eV (A13, a metal, no gap).", "Measured: density 6.61 g/cm³ (cubic, X-ray density from lattice parameter)."], "structure": {"cell": {"a": 7.036}, "sites": [["Nb", "12d", 0.125, 0.2051, 0.4551], ["Al", "8c", 0.0716, 0.0716, 0.0716], ["N", "4a", 0.375, 0.375, 0.375]], "relaxed_in": "r²SCAN", "before_relaxation": {"source": "a calculated one from the Materials Project", "space_group": "P4_132", "cell": {"a": 7.063}, "sites": [["Nb", "12d", 0.125, 0.2046, 0.4546], ["Al", "8c", 0.0714, 0.0714, 0.0714], ["N", "4a", 0.375, 0.375, 0.375]]}}, "notes_on_the_results": {"notes": ["The relaxed crystal is itself among the listed phases, one from the Materials Project, and the Materials Project or the COD lists a sample in its space group.", "No lower state came from starting with parallel spins."]}, "run_times": {"relaxation_and_ground_state": ["r²SCAN single point, 5 runs (24 atoms): from 12 s (5×5×5 k-mesh, light settings) to 29 s (256 k-points) on 4 vCPUs (AMD EPYC), summing to 1.7 min.", "r²SCAN relaxation (24 atoms, 108 k-points, 4 steps): 12 s on 16 vCPUs (AMD EPYC).", "r²SCAN single point with band energies (24 atoms, 128 k-points, bands at 48 k-points): 22 s on 16 vCPUs (AMD EPYC).", "Together these used 16 vCPU-minutes."]}}